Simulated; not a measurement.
{"formula": "KNaAg2I4", "space_group": "I222", "property": "band gap", "method": {"name": "HSE06, without phonons or spin–orbit coupling, but for the values that name the coupling", "program": "dft", "known_error": "In our tests on 80 compounds of Cu or Ag, HSE06 missed the measured gap by 0.35 eV on average, and was usually too narrow."}, "notes": ["HSE06's band edges were sought on its k-mesh, at points where the ground state's bands lie at or near their edges, and where its own levels pointed to a narrower gap. So a place that symmetry doesn't fix is usually taken from those bands, and is only rough.", "The change that spin–orbit coupling makes to the gap is from HSE06 made self-consistent with it.", "Coordinates of k are in the reciprocal axes of the conventional cell."], "values": {"band_gap_eV": 2.56, "gap_type": "indirect", "valence_top_at": "zone-boundary point k = (0, 0, 1)", "conduction_bottom_at": "Γ", "least_direct_gap_eV": 3.45, "least_direct_gap_at": "near k = (0, 0, 0.56)", "band_gap_with_spin_orbit_eV": 2.49, "least_direct_gap_with_spin_orbit_eV": 3.38}, "structure": {"cell": {"a": 7.93, "b": 8.361, "c": 8.729}, "sites": [["K", "2a", 0, 0, 0], ["Na", "2c", 0, 0, 0.5], ["Ag", "4j", 0, 0.5, 0.1653], ["I", "8k", 0.2421, 0.2076, 0.3169]], "relaxed_in": "r²SCAN+rVV10", "starting_structure": "a calculated one from the Alexandria database"}, "ground_state": {"method": "r²SCAN+rVV10", "program": "dft", "energy_above_hull_meV_per_atom": 66, "band_gap_eV": 1.95, "band_gap_with_spin_orbit_eV": 1.9, "magnetic_order": "none"}, "run_times": {"this_property": ["HSE06 single point with band energies, 2 runs (8 atoms, bands at 1 k-point): 15 s (16 k-points) and 25 s (32 k-points) on 16 vCPUs (Intel Xeon).", "HSE06+SOC single point with band energies (8 atoms, 16 k-points, bands at 1 k-point): 95 s on 16 vCPUs (Intel Xeon).", "Together these used 36 vCPU-minutes."]}}